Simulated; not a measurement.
{"formula": "Rh2CuB", "space_group": "Cmcm", "property": "phonon-limited electrical resistivity", "method": {"name": "Harmonic phonons and their coupling to the electrons by linear response in r²SCAN, without spin–orbit coupling, and then the Boltzmann equation, whose result our own script scales to the converged plasma energy", "program": "dft", "known_error": "In our tests it gave 0.35 to 1.6 times the measured resistivities of 37 compounds, and typically 0.85 times."}, "notes": ["The mesh of phonons stands for a supercell 11 Å wide. The electrons' smearing of 0.4 eV, with which the phonons were calculated, can hide a weak charge-density wave. For the sums over the Fermi surface, the phonons and their coupling were interpolated onto a much denser mesh.", "The resistivity that is given without an axis is the inverse of the conductivity's mean over directions, the mean free path is a mean too, and the plasma energy a root mean square.", "In our tests on 20 superconductors, λ in r²SCAN was typically 1.5 times the value inferred from experiment."], "values": {"resistivity_300K_microohm_cm": 13, "resistivity_by_axis_300K_microohm_cm": {"a": 9.3, "b": 23, "c": 14}, "resistivity_rise_300K_percent_per_K": 0.38, "resistivity_77K_microohm_cm": 1.9, "resistivity_of_8nm_wire_along_best_of_three_axes_300K_microohm_cm": 16, "current_weighted_mean_free_path_300K_nm": 8.0, "drude_lifetime_300K_fs": 17, "electronic_thermal_conductivity_by_wiedemann_franz_300K_W_per_m_K": 55, "plasma_energy_eV": 4.6, "plasma_energy_by_axis_eV": {"a": 5.5, "b": 3.5, "c": 4.7}, "root_mean_square_fermi_speed_1e6_m_per_s": 0.38, "states_of_both_spins_at_fermi_level_per_eV_per_atom": 0.67, "electron_phonon_coupling_lambda": 0.25, "transport_electron_phonon_coupling": 0.27, "phonon_energy_below_which_half_of_the_transport_coupling_lies_meV": 19, "phonon_energy_below_which_half_of_the_resistivity_at_77K_lies_meV": 15}, "structure": {"cell": {"a": 2.871, "b": 11.455, "c": 5.616}, "sites": [["Rh", "8f", 0, 0.1476, 0.0053], ["Cu", "4c", 0, 0.4991, 0.25], ["B", "4c", 0, 0.2919, 0.25]], "relaxed_in": "r²SCAN", "starting_structure": "a calculated one from the Alexandria database"}, "ground_state": {"method": "r²SCAN", "program": "dft", "energy_above_hull_meV_per_atom": 0, "magnetic_order": "none"}, "notes_on_the_results": {"notes": ["In μΩ cm, the resistivity is 1207 times the transport coupling, λ_tr, over the square of the plasma energy in eV, times 0.92 for how fully 300 K excites the phonons, and times 0.97 for the rest: the current favours the states that scatter least, and the bands change within kT of the Fermi level. The rise with temperature and the value at 77 K are by Ziman's formula, which at 77 K lay 10 to 80% above the full Boltzmann equation in our tests.", "The wire is a square one along a, the best of three directions at right angles, whose walls scatter every electron diffusely. Wires in other directions may differ: in our two tests on cubic metals, they gave up to 7% more in NiAl, and about twice as much in ReO₃.", "The mean free path isn't scaled to the converged plasma energy, and its convergence with the mesh for the Fermi surface wasn't checked. With an eighth of the points on the mesh for the Fermi surface, the resistivity comes out within 1%, and the wire's differs by 1%. The full mesh's density of states is within 3% of the converged one. The phonons' own mesh wasn't refined. At q = (0, 0, 0.5), q = (0, 1, 0.5), q = (0.5, 0.5, 0), q = (0.5, 0.5, 0.5) and q = (0.5, 1.5, 0) in the reciprocal axes of the cell that is given, where a distortion would double the primitive cell, the phonons are merely interpolated, so an instability there could be missed."]}, "run_times": {"this_property": ["r²SCAN single point, 2 runs (8 atoms): 4 s (120 k-points) and 34 s (1,120 k-points) on 4 vCPUs (Intel Xeon).", "r²SCAN relaxation (8 atoms, 400 k-points, 4 steps): 5 s on 16 vCPUs (Intel Xeon).", "r²SCAN DFPT electron–phonon coupling with its ground state, Boltzmann resistivity and Eliashberg equations (8 atoms, 540 k-points, 20-point q-mesh, 10,240-point fine k- and q-mesh): 2.2 h on 60 vCPUs (Intel Xeon).", "Together these used 135 vCPU-hours."]}}